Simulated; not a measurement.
{"formula": "NbVO4", "space_group": "P2/c", "property": "lattice thermal conductivity", "of": {"temperature_K": 600}, "method": {"name": "the phonons' Boltzmann equation with three-phonon, four-phonon and isotope scattering but none by spins, and wave-like tunnelling between branches, on forces from r²SCAN+U", "program": "The DFT code, phono3py 4.13 and FourPhonon 1.3, with our own scripts for the force constants", "known_error": "In our test of r²SCAN near 300 K on 44 crystals that are bonded in three dimensions, it lay typically 13% above single crystals' measured values and 50% above polycrystals', and one in ten was off by a factor of 2. None of those was a metal or a magnet, or held hydrogen."}, "notes": ["Nb and V are ordered here on sites with like surroundings, over which a real sample may mix them at random. The conductivity is the ordered model's. Scattering by disorder is left out, so the disordered alloy's may be several times lower, above all where it mixes unlike masses.", "The conductivity is a mean over directions, for the perfect lattice as it is at 0 K, whether or not that survives to this temperature.", "The force constants were fitted to the forces in 58 randomly displaced supercells, with Born charges found by perturbation theory with PBEsol+U, on the crystal as relaxed in that, with a U of 2.4 eV on V.", "The forces are those of the antiferromagnetic state that was calculated, at 0 K. Heat that the spins carry is left out, and so is their scattering of phonons. That scattering would lower the lattice's part, above all where the spins are disordered. In our test at 300 K, MnF₂, MnO and MnTe, and NiO and Fe₂O₃ with a U, came out at 0.7 to 1.4 times their measured conductivities, but Cr₂O₃ at 3.4 times.", "The strongest bonds set the cubic forces' share, which says little of a loosely held atom.", "The carriers' medians are weighted by the heat that each mode carries, and that of the free path needn't be the product of the other two. These medians follow whichever modes still carry the heat, so more scattering can raise them.", "Branches are counted from the lowest at each wavevector.", "The phonons' mesh has 729 wavevectors, and a listed mode's share of the heat is that of all its equivalent wavevectors together. The modes nearest Γ also stand for the longer waves that the mesh misses, so their shares, and those of the lowest frequencies, depend on the mesh.", "Tunnelling between branches is in the conductivity, and is left out of the shares of the heat and of the medians.", "An element's sites are numbered in the order in which the structure lists them.", "The heat capacity and the diffusivity too are the vibrations' alone.", "Wavevectors q are in the reciprocal axes of the conventional cell.", "The remaining notes are on the crystal's structure and ground state.", "In our tests on oxides, the gap in r²SCAN with a U missed measured ones by 0.5 eV on average, and was about as often too wide as too narrow.", "r²SCAN+U can choose the wrong magnetic order, or give one to a crystal that really has none."], "values": {"conductivity_W_per_m_K": 5.3, "conductivity_by_axis_W_per_m_K": {"a": 5.3, "b": 3.9, "c": 6.7}, "isotopically_pure_conductivity_W_per_m_K": 5.3, "conductivity_in_100_nm_grains_W_per_m_K": 4.3, "conductivity_by_axis_within_one_100_nm_grain_W_per_m_K": {"a": 4.2, "b": 3.3, "c": 5.4}, "frequency_below_which_heat_is_carried_in_100_nm_grains_cm-1": {"50%": 115, "90%": 326}, "percent_of_heat_by_the_lowest_three_branches_in_100_nm_grains": 60, "lattice_thermal_diffusivity_mm2_per_s": 1.5, "isochoric_heat_capacity_MJ_per_m3_K": 3.49, "heat_carriers": {"median_free_path_nm": 12, "median_speed_km_per_s": 3.6, "median_lifetime_ps": 3.0, "percent_of_heat_capacity_that_carries_half_the_heat": 1.0}, "frequency_below_which_heat_is_carried_cm-1": {"50%": 95, "90%": 297}, "percent_of_heat_by_frequency_cm-1": {"0 to 50": 19, "50 to 100": 35, "100 to 150": 15, "150 to 200": 10, "200 to 250": 6, "250 to 300": 5, "300 to 350": 3, "350 to 400": 2, "over 400": 5}, "percent_of_heat_by_branch": {"1": 21, "2": 24, "3": 23, "4": 4, "5": 4, "6": 3, "7 to 36": 20}, "modes_that_carry_the_most_heat": [{"branch": 3, "at": "q = (0, 0, 1/9)", "equivalent_wavevectors": 2, "frequency_cm-1": 59, "speed_km_per_s": 8.0, "lifetime_ps": 15, "percent_of_heat": 3.4}, {"branch": 3, "at": "q = (1/9, 0, 0)", "equivalent_wavevectors": 2, "frequency_cm-1": 59, "speed_km_per_s": 7.3, "lifetime_ps": 14, "percent_of_heat": 3.0}, {"branch": 2, "at": "q = (0, 0, 1/9)", "equivalent_wavevectors": 2, "frequency_cm-1": 32, "speed_km_per_s": 4.7, "lifetime_ps": 27, "percent_of_heat": 2.1}, {"branch": 3, "at": "q = (0, 1/9, 0)", "equivalent_wavevectors": 2, "frequency_cm-1": 51, "speed_km_per_s": 7.6, "lifetime_ps": 12, "percent_of_heat": 2.1}, {"branch": 2, "at": "q = (1/9, 0, 0)", "equivalent_wavevectors": 2, "frequency_cm-1": 35, "speed_km_per_s": 4.5, "lifetime_ps": 24, "percent_of_heat": 1.9}, {"branch": 1, "at": "q = (0, 0, 1/9)", "equivalent_wavevectors": 2, "frequency_cm-1": 28, "speed_km_per_s": 3.9, "lifetime_ps": 34, "percent_of_heat": 1.8}, {"branch": 1, "at": "q = (1/9, 1/9, 0)", "equivalent_wavevectors": 4, "frequency_cm-1": 36, "speed_km_per_s": 3.5, "lifetime_ps": 24, "percent_of_heat": 1.8}, {"branch": 3, "at": "q = (0, 1/9, 1/9)", "equivalent_wavevectors": 4, "frequency_cm-1": 74, "speed_km_per_s": 7.2, "lifetime_ps": 5.7, "percent_of_heat": 1.7}], "heat_capacity_weighted_anharmonic_linewidth_percent_of_frequency": 3.9, "cubic_forces_at_classical_thermal_displacements_percent_of_harmonic": 21, "four_phonon_percent_of_heat_carrying_phonons_scattering": 8, "tunnelling_percent_of_conductivity": 15}, "structure": {"cell": {"a": 4.655, "b": 5.588, "c": 5.044, "beta": 91.82}, "sites": [["Nb", "2e", 0, 0.1814, 0.25], ["V", "2f", 0.5, 0.6566, 0.25], ["O", "4g", 0.2245, 0.1164, 0.5816], ["O", "4g", 0.2696, 0.3831, 0.0891]], "relaxed_in": "r²SCAN+U (U = 1 eV on V)", "starting_structure": "a calculated one from the Open Quantum Materials Database"}, "ground_state": {"method": "r²SCAN+U", "program": "dft", "energy_above_hull_meV_per_atom": 0, "magnetic_order": "antiferromagnetic"}, "notes_on_the_results": {"notes": ["The conductivity would be 7% higher without four-phonon scattering, and unchanged in the relaxation-time approximation.", "Our own correction for the longest sound waves, which phono3py's mesh samples poorly, gives 11% of the conductivity.", "The grains' walls are taken to scatter every phonon. The conductivity in grains includes 0.79 W/(m K) of tunnelling, which was calculated again with the walls' scattering added to the modes' widths. The values by axis within one grain include tunnelling.", "Tunnelling isn't calculated again for the mean values without four-phonon scattering and with one isotope of each element, but is held at 0.79 W/(m K).", "By the fitted force constants, the lowest optical mode at Γ is 146 cm⁻¹, moving the atoms mostly along a, with 78% of its kinetic energy on Nb and 13% on O; and the lowest mode of the waves that double the cell, at q = (0, 1/2, 0), is 74 cm⁻¹, moving the atoms mostly along a, with 65% of its kinetic energy on Nb, 22% on V and 14% on O (11% on O2). A mode can be low because its atoms are heavy, so these shares needn't show which atom is held most loosely.", "A separate calculation of its harmonic spectrum, by frozen waves, found no imaginary mode at its own wavevectors."]}, "run_times": {"this_property": ["Drawing of randomly displaced supercells: 2 s on 4 vCPUs (Intel Xeon).", "r²SCAN+U single point, 62 runs (spin-polarised): from 53 s (72 atoms, 12 k-points) to 3.9 min (120 atoms, 12 k-points) on 16 vCPUs (AMD EPYC), summing to 1.9 h.", "PBEsol+U single point, 4 runs (24 atoms, spin-polarised): from 10 s (24 k-points, light settings) to 17 s (36 k-points) on 4 vCPUs (AMD EPYC), summing to 58 s.", "PBEsol+U single point (24 atoms, 150 k-points, spin-polarised): 19 s on 16 vCPUs (AMD EPYC).", "PBEsol+U search for the lowest filling of the orbitals, 2 runs (24 atoms, 12 k-points, spin-polarised, light settings): 7 to 51 s each on 4 vCPUs (AMD EPYC).", "PBEsol+U relaxation (24 atoms, 36 k-points, spin-polarised, 6 steps): 14 s on 16 vCPUs (AMD EPYC).", "PBEsol+U single point with band energies, 3 runs (24 atoms, 150 k-points, spin-polarised): from 17 s (bands at 22 k-points) to 26 s (bands at 90 k-points) on 16 vCPUs (AMD EPYC), summing to 63 s.", "PBEsol+U DFPT permittivity and Born charges with their ground state (24 atoms, 90 k-points, further k-points of its own for the field's response, spin-polarised): 2.5 min on 16 vCPUs (AMD EPYC).", "phono3py and FourPhonon, phonon Boltzmann transport with three-phonon scattering and randomly sampled four-phonon processes, after a fit of force constants to given forces (12 atoms, 729 three-phonon q-points): 8.0 min on 16 vCPUs (Intel Xeon).", "Together these used 33 vCPU-hours."]}}